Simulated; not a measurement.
{"formula": "Ca3MgAl", "space_group": "Cmcm", "property": "plasma frequency and Fermi velocity", "method": {"name": "r²SCAN", "program": "The DFT code and BoltzTraP2 26.3.1", "known_error": "In our tests on 28 metals, its plasma frequencies missed the measured ones by 13% in the median and were mostly too high, most of all in the magnets Fe and FeSn, at 1.7 and 2.6 times the measured."}, "notes": ["BoltzTraP2 interpolated the bands from 2008 irreducible k-points. The sums over the Fermi surface are at 300 K, without spin–orbit coupling. The plasma frequency is Drude's, unscreened. All electrons are taken to have one mean free path λ, which isn't calculated. Correlations that make electrons heavier are left out."], "values": {"plasma_frequency_eV": 3.43, "rms_fermi_velocity_1e5_m_per_s": 4.7, "resistivity_times_mean_free_path_1e-16_ohm_m2": 20.9, "lowest_plasma_frequency_eV": 3.32, "highest_plasma_frequency_eV": 3.63, "resistivity_times_mean_free_path_along_best_axis_1e-16_ohm_m2": 19.8, "resistivity_times_mean_free_path_along_worst_axis_1e-16_ohm_m2": 22.1}, "structure": {"cell": {"a": 5.403, "b": 21.139, "c": 5.402}, "sites": [["Ca", "4c", 0, 0.0698, 0.25], ["Ca", "4c", 0, 0.25, 0.25], ["Ca", "4c", 0, 0.4308, 0.25], ["Mg", "4c", 0, 0.6598, 0.25], ["Al", "4c", 0, 0.8398, 0.25]], "relaxed_in": "r²SCAN", "starting_structure": "a calculated one from the Alexandria database"}, "ground_state": {"method": "r²SCAN", "program": "dft", "energy_above_hull_meV_per_atom": 44, "magnetic_order": "none"}, "notes_on_the_results": {"notes": ["The plasma frequency is 3.63 eV along b, 3.32 along a and 3.32 along c, with a root mean square of 3.43. On their own k-mesh, these sums have 0.63 states per eV and atom at the Fermi level.", "The resistivity times λ is 19.8 × 10⁻¹⁶ Ω m² along b, 20.9 along c and 22.1 along a, with a harmonic mean of 20.9."]}, "run_times": {"this_property": ["r²SCAN single point with band energies, 9 runs (10 atoms, 144 k-points): from 11 s (bands at 56 k-points) to 48 s (bands at 2,008 k-points) on 16 vCPUs (AMD EPYC), summing to 3.2 min.", "BoltzTraP2, band interpolation and Boltzmann transport, 5 runs (10 atoms, 8 bands): from 3 s (56 irreducible k-points) to 27 s (2,008 irreducible k-points) on 4 vCPUs (AMD EPYC), summing to 47 s.", "Together these used 54 vCPU-minutes."]}}